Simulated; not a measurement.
{"formula": "SrSc2S4", "space_group": "Pnma", "property": "point defect", "of": {"defect": "Zr on Sc's site", "site": ["Sc", "4c", 0.0811, 0.25, 0.9014]}, "method": {"name": "r²SCAN supercell at one k-point, searched from several starting structures in PBEsol, corrected for its size, and set against HSE06's band edges", "program": "VASP 6.6.1, with our DFT code for the band edges and the permittivity, and pydefect 0.10.1 for the correction", "known_error": "Twenty donors' levels were 0.15 eV from measured ones on average, but the seven deeper than 0.1 eV were 0.4 off and the worst 1.4; formation energies were 0.5 eV off for Schottky and Frenkel pairs, nearly all in halides, and a like calculation of neutral oxygen vacancies was 0.8 eV off."}, "notes": ["Charges from +1 to −1 were calculated, in a supercell of 84 atoms whose images lie 11.4 Å apart. There, at one mean-value k-point, away from Γ, VASP relaxed twelve defect structures with PBEsol, and then, with r²SCAN, the best at each charge that the defect held. A relaxation stops, often at its first step in the second functional, once it is predicted to gain under 4 meV more in the first or 8 meV in the second, and that gain is counted. One that runs out of steps may have up to 50 meV left. The size correction (after Kumagai and Oba) uses a static permittivity of 15.1 to 18.8 by axis. Of two sites it is on the one that is lowest at a charge of +1, by 0.10 eV in PBEsol. Its other charges were started only there, and on another site its levels may differ.", "The remaining notes are on the crystal's structure and ground state.", "The gap in r²SCAN is typically 20 to 30% too narrow, by our tests."], "caution": "Some of these results are doubtful; see the notes after them.", "structure": {"cell": {"a": 11.692, "b": 3.793, "c": 13.707}, "sites": [["Sr", "4c", 0.2392, 0.25, 0.1661], ["Sc", "4c", 0.0598, 0.25, 0.3903], ["Sc", "4c", 0.0811, 0.25, 0.9014], ["S", "4c", 0.0863, 0.25, 0.5747], ["S", "4c", 0.2964, 0.25, 0.8398], ["S", "4c", 0.3777, 0.25, 0.5269], ["S", "4c", 0.4721, 0.25, 0.2844]], "relaxed_in": "r²SCAN", "starting_structure": "a measured one from the Crystallography Open Database"}, "values": {"host_band_gap_eV": 2.33, "stable_charges": [1, 0], "further_charges_may_be_stable": true, "transition_levels": [{"charges": "+1/0", "above_valence_band_eV": null, "below_conduction_band_eV": null}], "formation_energy_with_fermi_level_at_valence_band_top_eV": {"+1": -1.82, "0": null, "-1": 3.11}, "formation_energy_with_fermi_level_in_mid_gap_eV": -0.66, "growth_for_these_energies": {"favours_the_defect": "most", "chemical_potentials_from_elements_at_0_K_eV": {"Zr": -1.82, "Sc": -2.79}, "in_equilibrium_with": ["solid SrS from the Materials Project", "solid Zr₂S₃ (structure by analogy)"]}, "unpaired_electrons": {"+1": 0, "0": 1}}, "ground_state": {"method": "r²SCAN", "program": "our DFT code", "energy_above_hull_meV_per_atom": 0, "magnetic_order": "none"}, "notes_on_the_results": {"notes": ["Aligned by the mean electrostatic potential, HSE06's valence-band top lies 0.34 eV below r²SCAN's, and its conduction-band bottom 0.26 eV above r²SCAN's, whose gap is 1.73 eV with the supercell's settings. Unless it is said below, a deep level stays put while those edges move, so its depth changes by that edge's shift.", "It isn't known whether the defect can turn negative.", "At a charge of +1, it has 6 S at 2.53 to 2.63 Å, where Sc had 6 S at 2.56 to 2.65 Å. At a charge of 0 the defect has the localised electron. 44% of its orbital is on one Zr, with 24% in all on two Sc nearby. The Zr's 6 bonds to S, of 2.53 to 2.63 Å, lengthen by between 0.00 and 0.04 Å.", "The following capture's numbers are only for information, and aren't settled, since the energy of one of its two charges isn't. At a charge of 0 the defect can capture a hole from the valence-band top, which frees 2.06 eV. The atoms then move, by 1.2 amu^½ Å in mass-weighted distance, and give 0.25 eV to phonons, so the emission peaks at 1.80 eV. Of that relaxation, 0.14 eV is the correction for the cell's size, mostly for the ions' polarisation beyond it. The motion and its forces are only those within the cell. By the forces that set off that motion, the phonons' mean energy is 37 meV, and so the Huang–Rhys factor is 6.8. That makes the band 0.23 eV wide at half its height in the cold, and 0.29 eV at 300 K. The two states' parabolas cross 3.2 eV up, which is the classical barrier to capture without light. Any error in HSE06's gap passes into these energies.", "Where Zr has a partly filled d or f shell, its levels are less sure, since r²SCAN misplaces such a shell. At a charge of −1 the extra electrons spread widely from each of the search's usual starting structures that settled in PBEsol, whose conduction band lies too low. So four distorted starting structures were relaxed again at a k-point where that band lies 0.40 eV higher. None gave a settled structure with those electrons localised in the gap. A DX centre isn't ruled out.", "At a charge of 0 the electron is loosely trapped. In our tests such ones came out up to 1.1 eV deeper than in HSE06, so that charge's energy and levels aren't settled.", "These numbers aren't settled, and are only for information. With the Fermi level at the valence-band top, the formation energy came out at 0.23 eV at a charge of 0. A localised carrier's energy is from an orbital of the distorted cell without it, and moves with its band edge from r²SCAN to HSE06. Counted from the valence-band top, the runs put the level (+1/0) at 2.06 eV.", "With the Fermi level less than 1.82 eV above the valence-band top its energy is below zero, so it would form until it had pushed the Fermi level back.", "At a charge of −1, where it isn't stable, the last carriers may be the band's own, which only so small a cell holds near the defect. Only the nearest neighbours are listed, so longer bonds may be left out."]}, "run_times": {"this_property": ["Our DFT code, r²SCAN single point (28 atoms, 20 k-points): 49 s on 4 vCPUs (Intel Xeon Platinum 8259CL).", "Our DFT code, HSE06 single point with band energies (28 atoms, 24 k-points, bands at 2 k-points): 4.1 min on 32 vCPUs (AMD EPYC).", "Our DFT code, r²SCAN single point with band energies (28 atoms, 48 k-points, bands at 4 k-points): 11 s on 16 vCPUs (AMD EPYC).", "Our DFT code, r²SCAN DFPT Γ-point phonons, permittivity and Born charges with their ground state (28 atoms, 24 k-points, further k-points of its own for the field's response): 2.6 min on 16 vCPUs (AMD EPYC).", "pydefect, finite-size charge corrections, 18 runs: 2 to 4 s each on 4 vCPUs (AMD EPYC), summing to 47 s.", "Its runs, timed or not, include those on the perfect crystal, and any on an element, but not those behind its hull of competing phases."]}}